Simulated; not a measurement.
{"capacitor": "A film of wurtzite Ga₀.₆₇Sc₀.₃₃N (0001), 8 cation planes thick, at the polar bulk's lattice, between Ta(110) electrodes", "model": "It's a periodic stack at 0 K, which starts as one domain with abrupt, coherent interfaces, though the search may move their outermost anions. One slab of the electrode joins the film's top to the next image's bottom, which shorts the capacitor. The cell's area is 85.2 Å², each plane has 9 of the film's cations, and the electrodes are strained onto it. The alloy is one ordered arrangement, with the same composition in every layer, and its rarer cations in zigzag chains of neighbours across the film, so its gap can differ from a random alloy's. Unless a change is named, the film starts stoichiometric, in whole bilayers. Polarisation is counted from the flat, layered form's, so it points to the metal-polar face.", "method": "Plane-wave PAW DFT in VASP 6.6.1 at 520 eV, with 2 irreducible k-points, Gaussian smearing of 0.15 eV and no spin. For each face the learned potential PET-MAD proposed structures, from a basin-hopping search of the registry and the outermost atoms' places, at one orientation of the electrode. Where it found several low ones, they were ranked by three DFT steps each, in a film of 6 cation planes whose middle was held as in the bulk. The whole stack's atoms and its third cell vector were then relaxed in r²SCAN+rVV10, with PET-MAD proposing the steps. Every other method is a single point on that structure. A barrier is the distance from the Fermi level to the film's band edge, extrapolated to its outermost cations along the straight line of the electrostatic potential at its middle's atoms, whose slope is the field. In a polar (001) fluorite that line is fitted with a tail from each face, which falls to 31% a plane, so its field is the one that the middle would have without the faces' distortions. r²SCAN+rVV10's edges are those of a crystal that repeats the film's middle, on a Γ-centred mesh and without spin–orbit coupling. Each other method's edges are those, moved by its difference from r²SCAN+rVV10 in the bulk. r²SCAN+rVV10, PBEsol, LDA and RPBE, whose gaps are too small, are each self-consistent in the whole stack. The values with HSE06's edges keep r²SCAN+rVV10's potential and Fermi level in the stack. The polarisation is the Berry phase of the crystal that repeats the middle, and the displacement field adds the electrons' response to the film's field, by PBEsol's optical permittivity. A layer's offset is null where it lacks a fifth or more of the bulk's anions. A contact is a pair within 1.2 times the sum of its covalent radii, and isn't a bond where anions lie between two metals.", "known_errors": "These ideal interfaces miss our marks against measured ones, which are rough, oxidised and full of defects. Our 52 barriers with HSE06's edges are a mean of 0.6 eV (28%) off, counting three that we couldn't calculate as wholly wrong, and their changes between electrodes 0.47 eV (94%), with 71% of signs right. In GaN the Fermi level always came out too near the valence band, by up to 1.2 eV. In our own tests, HSE06 in the whole stack differed from its edges alone by a mean of 0.15 eV, and by up to 0.7 (25%). An electrode twice as thick moved two stacks' barriers by up to 0.07 eV (3%), and Quantum ESPRESSO matched VASP's PBEsol barriers to a mean of 0.01 eV (under 1%). The barriers' changes on switching also miss our mark. Eight are a mean of 0.7 eV (130%) from measured ones, which is worse than guessing no change. SrRuO₃'s screening length on BaTiO₃ is 2.1 and 3.4 times two measured ones. An electrode twice as thick moved two stacks' changes by 0.05 eV (14 and 10%). Faces of nearly the same energy can have very different barriers, and the search can miss a lower one. Between HfO₂, Hf₀.₅Zr₀.₅O₂ and ZrO₂ on one electrode, beyond the usual shift between those films, 30% of the barriers differed by over 0.25 eV (14% of their mean), and the worst by 2.5 eV, which can reverse the change on switching. So such a difference may come from the face that was found, and not from the film or electrode.", "doubts": ["The electrode is strained by up to 6.4%.", "Some of these results are doubtful; see the notes after them."], "the_film's_bulk": {"lattice": "stress-free", "atoms_in_its_cell": 12, "that_cell's_r²SCAN+rVV10_edges_A": [5.725, 5.725, 5.174], "angles_deg": [90.0, 90.0, 120.0], "gaps_eV": {"r²SCAN+rVV10": 3.49, "PBEsol": 3.05, "LDA": 3.09, "RPBE": 3.19, "HSE06": 4.32}, "the_polar_phase's_r²SCAN+rVV10_polarisation_across_the_film_uC_per_cm2": 114.9, "its_PBEsol_optical_permittivity": 6.32}, "the_electrodes": {"crystal": "bcc Ta", "face": "Ta(110)", "r²SCAN+rVV10_bulk_a_b_c_A": [3.295, 3.295, 3.295], "principal_strains_to_fit_the_film_percent": [6.4, 4.3], "atomic_planes": 5, "atoms_in_its_first_plane": {"Ta": 10}}, "polarised_upwards": {"outcome": "It stays polar, with 101% of the bulk's polarisation across its middle.", "between_the_outermost_cation_planes_A": 17.92, "barriers_at_the_bottom_and_top_eV": {"HSE06's edges on r²SCAN+rVV10's line-up": {"for_electrons": [1.58, 1.47], "for_holes": [2.68, 2.79]}, "r²SCAN+rVV10": {"for_electrons": [1.25, 1.14], "for_holes": [2.18, 2.29]}, "PBEsol": {"for_electrons": [1.03, 0.92], "for_holes": [1.96, 2.07]}, "LDA": {"for_electrons": [1.09, 0.97], "for_holes": [1.95, 2.06]}, "RPBE": {"for_electrons": [1.12, 1.0], "for_holes": [2.0, 2.12]}, "PBEsol_on_a_finer_k-mesh": {"for_electrons": [1.03, 0.92], "for_holes": [1.96, 2.07]}}, "r²SCAN+rVV10_in_the_middle": {"upward_polarisation_of_its_structure_at_no_field_uC_per_cm2": 115.9, "upward_displacement_field_uC_per_cm2": 115.6, "strain_across_the_film_percent": 0.1}, "r²SCAN+rVV10_cation_planes_from_the_bottom": {"height_A": [0.0, 2.57, 5.14, 7.72, 10.31, 12.93, 15.57, 17.92], "cations'_offset_above_their_layer's_anions_A": [1.35, 0.57, 0.57, 0.58, 0.58, 0.6, 0.61, -0.79], "that_offset_in_the_bulk_A": [0.58, 0.58, 0.58, 0.58, 0.58, 0.58, 0.58, 0.58], "states_at_the_Fermi_level_per_eV_and_cation": [0.13, 0.011, 0.0014, 0.00026, 0.00073, 0.0064, 0.04, 0.14], "cations'_mean_Bader_charge_e": [0.96, 1.68, 1.7, 1.69, 1.7, 1.7, 1.44, 0.63]}, "r²SCAN+rVV10_structure": {"formula": "Sc24N72Ga48Ta50", "cell_A": [[5.725, 0.0, 0.0], [-2.862, 14.874, 0.0], [2.576, -6.447, 31.423]], "only_these_atoms_are_printed": "those from 0.7 Å inside the outermost cations' planes to 3.7 Å outside"}}, "notes_on_the_results": {"doubts": ["In this stack, the bottom face reacted in the search and isn't abrupt, as the electrode took 5 of the film's N in each cell, against 9 of its cations in a plane.", "In this stack, the top face reacted in the search and isn't abrupt, as the electrode took 4 of the film's N in each cell, against 9 of its cations in a plane.", "In this stack, the potential in the film's middle strays 0.06 eV (rms) from a straight line, so its field and barriers are rough."]}, "run_times": ["r²SCAN+rVV10 relaxation of the film's bulk crystal in VASP (12 atoms): 2,626 s on 32 vCPUs (AMD EPYC).", "r²SCAN+rVV10, PBEsol, LDA, RPBE, TASK band edges of the film's bulk crystal in VASP (12 atoms): 239 s on 32 vCPUs (AMD EPYC).", "HSE06 band edges of the film's bulk crystal in VASP (12 atoms): 3,749 s on 32 vCPUs (AMD EPYC).", "r²SCAN+rVV10 Berry phases and PBEsol optical permittivity of the film's bulk crystal in VASP (12 atoms): 886 s on 32 vCPUs (AMD EPYC).", "r²SCAN+rVV10 relaxation of an electrode's bulk crystal in VASP (2 atoms): 173 s on 16 vCPUs (AMD EPYC).", "search for an interface's structure with the learned potential PET-MAD, 2 runs (122 atoms): 590 to 630 s each on 32 vCPUs (AMD EPYC).", "first relaxation of a capacitor with the learned potential PET-MAD, 8 runs (158 to 194 atoms): 19 to 24 s each on 8 vCPUs (AMD EPYC).", "r²SCAN+rVV10 relaxation of a capacitor in VASP, with steps from PET-MAD, 8 runs (158 to 194 atoms): 2,859 to 6,944 s each on 32 vCPUs (AMD EPYC, Intel Xeon).", "r²SCAN+rVV10 single point of a capacitor in VASP, with Bader charges by critic2 (194 atoms): 2,493 s on 32 vCPUs (AMD EPYC).", "PBEsol, LDA, RPBE single points of a capacitor in VASP (194 atoms): 3,469 s on 32 vCPUs (Intel Xeon).", "PBEsol single point of a capacitor in VASP (194 atoms): 3,372 s on 32 vCPUs (Intel Xeon).", "r²SCAN+rVV10 single point of a capacitor with spin in VASP (194 atoms): 8,005 s on 32 vCPUs (Intel Xeon).", "r²SCAN+rVV10 band edges and Berry phase of a crystal that repeats the film's middle in VASP (12 atoms): 98 s on 32 vCPUs (AMD EPYC)."]}